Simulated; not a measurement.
{"formula": "C12H7CuN6O2", "space_group": "P2_1", "property": "relaxed structure and formation energy", "method": {"name": "r²SCAN+rVV10", "program": "dft", "known_error": "On molecular and organic crystals with hydrogen in our tests, none with a Hubbard U, it put 14 formation energies 0.1 eV per atom below their measured enthalpies, and made volumes 5% too small, on average. Its competing phases and elements may have used one too. Put on one zero, their energies agreed within 0.13 meV per atom in nine of ten, but about one magnetic run in fifty ended in another state."}, "notes": ["The hull is built from a list of measured and predicted phases of these elements, in the same method. Most of those were relaxed by a learned potential and then loosely by DFT, which in a few left the potential's cell as it was.", "In our tests the cohesive energies of 22 transition metals missed by 0.4 eV per atom on average, and a compound carries its elements' errors in proportion.", "The formation energy leaves out zero-point energy, which matters with so much hydrogen, and in our tests those of compounds rich in N–H bonds lay 0.06 to 0.19 eV per atom below their measured enthalpies.", "An organic compound can lie far above the hull and still keep, since its bonds change only over high barriers.", "The groups are judged by their atoms' distances, and leave out bonds to metals.", "A label such as C1 counts that element's sites, in the structure's order.", "The formation energy is relative to fcc Cu, graphite, O₂ molecules, N₂ molecules and H₂ molecules.", "Our list of phases has no other structure of this formula, so none was compared.", "r²SCAN+rVV10 puts Cu's and Ag's filled d levels too high, so such a compound's gap is typically 0.6 to 1.1 eV too narrow, and can close."], "values": {"formation_energy_eV_per_atom": -0.019, "energy_above_hull_meV_per_atom": 294, "cohesive_energy_eV_per_atom": 5.29, "band_gap_eV": 1.46, "gap_is_direct": false, "least_direct_gap_eV": 1.57, "density_g_per_cm3": 1.73, "volume_Å3_per_atom": 11.35, "magnetic_order": "none", "covalent_groups_of_non_metals_per_formula_unit": {"C2H3N": 2, "C8HN4O2": 1}, "dimensions_of_bonding": 1, "is_polar": true, "nearest_neighbours_Å": {"N–H": 1.03, "C–H": 1.09, "C–N": 1.15, "C–O": 1.22, "C–C": 1.38, "Cu–N": 1.91}, "neighbours": {"Cu": "4 N at 1.91 to 1.95 Å [CuN₄ tetrahedron, angles 103 to 114°]", "C1 and C11": "3 H at 1.09 Å and 1 C at 1.44 Å", "C2 and C7": "1 O at 1.22 Å, 1 N at 1.37 to 1.40 Å and 1 C at 1.47 to 1.51 Å", "C3, C4, C6, C9 and C10": "1 N at 1.15 to 1.16 Å and 1 C at 1.38 to 1.44 Å (N–C–C 174 to 179°)", "C5 and C12": "3 C at 1.38 to 1.51 Å", "C8": "3 C (1 at 1.39, 1 at 1.40 and 1 at 1.41 Å)", "O1 and O2": "1 C at 1.22 Å", "N1, N2, N5 and N6": "1 C at 1.15 to 1.16 Å and 1 Cu at 1.91 to 1.95 Å (C–N–Cu 160 to 174°)", "N3": "1 H at 1.03 Å and 2 C at 1.37 and 1.40 Å (C–N–C 112°)", "N4": "1 C at 1.16 Å", "H1, H2, H4, H5, H6 and H7": "1 C at 1.09 Å", "H3": "1 N at 1.03 Å, facing 1 N at 1.89 Å (N–H···N 174°)"}, "lowest_mixture_of_other_formulas": [{"formula": "NH4CH2O2N", "space_group": "Ibam", "share_of_atoms": 0.393, "formation_energy_eV_per_atom": -0.731, "structure_is_from": "the Materials Project"}, {"formula": "C", "share_of_atoms": 0.375}, {"formula": "N2", "space_group": "P4_2/mnm", "share_of_atoms": 0.107, "formation_energy_eV_per_atom": -0.047, "structure_is_from": "the Materials Project"}, {"formula": "C3H6N6", "space_group": "P2_1/c", "share_of_atoms": 0.089, "formation_energy_eV_per_atom": -0.23}, {"formula": "Cu", "share_of_atoms": 0.036}], "energy_above_that_mixture_meV_per_atom": 294}, "structure": {"cell": {"a": 5.244, "b": 15.206, "c": 8.202, "beta": 103.57}, "sites": [["Cu", "2a", 0.1311, -0.0056, 0.4134], ["C", "2a", 0.1018, 0.4549, 0.2091], ["C", "2a", 0.1059, 0.7249, 0.1614], ["C", "2a", 0.1967, 0.6463, 0.4986], ["C", "2a", 0.2885, 0.3536, 0.6865], ["C", "2a", 0.3352, 0.7484, 0.3035], ["C", "2a", 0.3557, 0.4638, 0.3215], ["C", "2a", 0.3573, 0.8257, 0.0626], ["C", "2a", 0.3678, 0.7104, 0.4617], ["C", "2a", 0.4051, 0.0494, 0.1366], ["C", "2a", 0.4211, 0.2337, 0.4044], ["C", "2a", 0.426, 0.584, 0.9627], ["C", "2a", 0.4825, 0.8095, 0.2395], ["O", "2a", 0.0651, 0.1713, 0.8359], ["O", "2a", 0.4308, 0.8726, 0.9625], ["N", "2a", 0.0682, 0.592, 0.5384], ["N", "2a", 0.0986, 0.3946, 0.6388], ["N", "2a", 0.1293, 0.7745, 0.0263], ["N", "2a", 0.2493, 0.2521, 0.2927], ["N", "2a", 0.2727, 0.0235, 0.2199], ["N", "2a", 0.4408, 0.9726, 0.589], ["H", "2a", -0.0218, 0.4115, 0.2635], ["H", "2a", 0.0083, 0.5195, 0.188], ["H", "2a", 0.0028, 0.7694, 0.9104], ["H", "2a", 0.1257, 0.4273, 0.0908], ["H", "2a", 0.2268, 0.5592, 0.9152], ["H", "2a", 0.4264, 0.6556, 0.9532], ["H", "2a", 0.5, 0.0655, 0.9062]], "relaxed_in": "r²SCAN+rVV10", "before_relaxation": {"source": "a measured one from the Crystallography Open Database", "space_group": "P2_1", "cell": {"a": 5.31, "b": 15.741, "c": 8.506, "beta": 105.2}, "sites": [["Cu", "2a", 0.1167, 0, 0.4274], ["C", "2a", 0.1104, 0.4538, 0.2008], ["C", "2a", 0.1271, 0.7217, 0.161], ["C", "2a", 0.2125, 0.6494, 0.4896], ["C", "2a", 0.2915, 0.357, 0.6802], ["C", "2a", 0.3502, 0.7484, 0.3032], ["C", "2a", 0.3672, 0.4661, 0.3094], ["C", "2a", 0.3681, 0.8217, 0.0697], ["C", "2a", 0.3809, 0.7128, 0.4562], ["C", "2a", 0.384, 0.0507, 0.1563], ["C", "2a", 0.4064, 0.2365, 0.4087], ["C", "2a", 0.4513, 0.5785, 0.9447], ["C", "2a", 0.4885, 0.8085, 0.243], ["O", "2a", 0.0372, 0.1692, 0.8385], ["O", "2a", 0.4344, 0.8683, 0.9745], ["N", "2a", 0.0848, 0.5976, 0.5246], ["N", "2a", 0.1156, 0.4, 0.6291], ["N", "2a", 0.1509, 0.7684, 0.0299], ["N", "2a", 0.24, 0.2529, 0.2993], ["N", "2a", 0.2578, 0.0294, 0.2358], ["N", "2a", 0.435, 0.9772, 0.6041], ["H", "2a", 0.008, 0.4191, 0.2533], ["H", "2a", 0.0269, 0.5079, 0.1739], ["H", "2a", 0.047, 0.7625, 0.937], ["H", "2a", 0.1259, 0.4263, 0.103], ["H", "2a", 0.276, 0.5592, 0.8983], ["H", "2a", 0.4534, 0.6394, 0.9508], ["H", "2a", 0.4849, 0.0552, 0.9479]]}}, "measured": ["Measured at 291 K: a = 5.310 Å, b = 15.741 Å, c = 8.506 Å and β = 105.20° (Gurskiy and Tafeenko, CrystEngComm, 2012; COD 7207531). The relaxed volume is 7.3% smaller. In the measured cell, the relaxed fractional coordinates put every atom but H within 0.25 Å of its measured place, and every H within 0.43 Å. A measured place of H is often rough, above all where it was found with X-rays, which hardly see H and put it too near the atom that it is bonded to. One C atom's nearest N in the measured crystal lies at 1.12 Å, and in the relaxed one those two lie 1.15 Å apart. Either the calculation or the measurement may be at fault, since published coordinates are often much less sure than the cell."], "notes_on_the_results": {"notes": ["DFT reaches this structure both by itself and after a learned potential has taken the relaxation's first steps. No distortion of lower symmetry was looked for, except any that an order of spins or orbitals brings, so the crystal may be unstable against one.", "Its volume ends 7% smaller than in the measured structure from which it began. The calculation leaves out thermal and zero-point expansion.", "The strongest bonds, judged by their lengths, form chains, and the shortest contact between those is N–H at 1.89 Å. Between atoms other than H it is N–N at 2.91 Å.", "No moments survive from a start with parallel spins.", "The band gap is indirect, from the zone-boundary point k = (0, 0, 0.5) to a point near k = (0.54, 0, −0.36). The least direct gap lies at the zone-boundary point k = (0, 0, 0.5). Here k is in the reciprocal axes of the conventional cell."]}, "run_times": {"relaxation_and_ground_state": ["The learned potential PET-MAD, first guess at the structure, which DFT may not use (56 atoms): 33 s on 4 vCPUs (AMD EPYC).", "r²SCAN+rVV10 single point, 2 runs (56 atoms, spin-polarised): 32 s (12 k-points) and 34 s (18 k-points) on 16 vCPUs.", "r²SCAN+rVV10 relaxation, 3 runs (56 atoms): from 33 s (10 k-points, 11 steps) to 74 s (18 k-points, 13 steps) on 16 vCPUs (AMD EPYC), summing to 2.5 min.", "r²SCAN+rVV10 single point with band energies, 2 runs (56 atoms, 16 k-points): 38 s (bands at 57 k-points) and 55 s (bands at 87 k-points) on 16 vCPUs (AMD EPYC).", "Together these used 85 vCPU-minutes."]}}